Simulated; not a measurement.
{"material": "amorphous PrTaO₄ on GaN", "family": "amorphous insulators on GaN and silicon carbide", "design": {"channel": "GaN", "host": "Pr", "guest": "Ta", "share": 0.5, "nitrogen": 0}, "what": "one periodic stack of amorphous PrTaO₄ and GaN(0001), with two interfaces", "formula": "Ga120Pr17Ta17H18N120O77", "method": "Quenched from the melt with the learned potential PET-MAD, and partly relaxed in r²SCAN (our DFT code) with the channel's inner planes held. The barriers use this stack's line-up, HSE06 edges for the channel, and dielectric-dependent PBE0 edges for the vibrating glass. The channel is two mirrored halves, whose backs are capped with hydrogen and face each other across a gap.", "check_against_measurements": {"summary": "Barriers for holes were compared with 18 photoemission values from three groups, mostly of simple oxides on GaN. A change of insulator within one group's values was 0.63 eV off, against 1.03 eV for predicting no change, but among the metal oxides alone it was hardly better than predicting no change. Barriers for electrons failed the same check (1.6 eV off, no better than no change), and oxynitrides, the interface's own dipole and the other properties are unchecked.", "properties": {"barrier for holes": {"bar": "missed, with an error in a change of 0.63 eV, where 0.5 was allowed and predicting no change gives 1.03", "least_change_taken_as_resolved": "0.65 eV"}}, "failed": {"barrier for electrons": "an error in a change of 1.63 eV, against a bar of 0.50 and 1.60 for predicting no change"}}, "known_limit": "Against 12 measured cases on GaN and SiC, ten of this method's conduction edges were within about 0.8 eV, as often high as low. MgO's was about 3 eV too low, and that of an oxide of Al and Ti 1.5 eV too high. So a change in the barrier for electrons between insulators was no better than predicting none. Where our DFT code holds a lanthanide's 4f shell in the core, it uses pslibrary's PAW files with an added f projector. That projector was set by agreement with VASP, so a repeat in VASP isn't wholly independent.", "caveats": ["The learned potential treated Pr as La. DFT has Pr with its 4f shell in the core, so the edges leave out any 4f levels.", "By our own rule, a cell is partly crystallised if its cations' strongest Bragg peak is over half a perfect crystal's. Glassy ones have 0.15 to 0.4 of it, and some lie between.", "The hybrid's gaps of these glasses can miss those of real films by about 2 eV either way. Silica's is 9.9 eV against a measured 8.9 (Afanas'ev and Stesmans, 2000), and MgO's barriers on GaN are 2.3 eV for holes and 0.1 for electrons, against a measured 1.2 and 2.8 (Supardan and colleagues, 2019)."], "against_photoemission": "This very pair wasn't compared. In the check's Ta₂O₅ on GaN, the insulator's conduction edge over the channel's valence edge is 0.78 eV above one group's measured value, and the barrier for holes is 0.44 eV above one group's measured value. This design may miss by another amount.", "quench_ps": 13.8, "partly_crystallised": false, "strongest_bragg_peak_of_the_cations": 0.328, "barriers_ev": {"electrons": 1.492, "holes": 1.316}, "r2scan_gap_at_one_k_point_ev": 1.972, "largest_force_left_ev_angstrom": 0.121, "structure_from_learned_potential": {"lattice_angstrom": [[9.567, 5.524, 0.0], [-9.567, 5.524, 0.0], [0.0, 0.0, 46.777]], "sites_fractional": [["Ga", 0.9976, 0.5009, 0.5926], ["Ga", 0.1638, 0.835, 0.6011], ["Ga", 0.0029, 0.0019, 0.5975], ["Ga", 0.1672, 0.3359, 0.5989], ["Ga", 0.336, 0.6674, 0.5972], ["Ga", 0.3354, 0.1706, 0.5992], ["Ga", 0.5027, 0.5013, 0.6002], ["Ga", 0.6677, 0.8426, 0.5983], ["Ga", 0.4949, 0.9983, 0.5993], ["Ga", 0.6643, 0.3273, 0.6034], ["Ga", 0.8281, 0.6719, 0.5999], ["Ga", 0.8363, 0.1674, 0.5999], ["N", 0.1665, 0.6688, 0.5863], ["N", 0.3285, 0.0005, 0.5864], ["N", 0.1692, 0.1712, 0.5852], ["N", 0.3343, 0.4999, 0.5862], ["N", 0.4968, 0.8353, 0.5844], ["N", 0.5039, 0.3346, 0.5866], ["N", 0.6628, 0.6709, 0.5854], ["N", 0.8388, 0.0041, 0.585], ["N", 0.6653, 0.1644, 0.5869], ["N", 0.8285, 0.4999, 0.5879], ["N", 0.0003, 0.8328, 0.5858], ["N", 0.0024, 0.3368, 0.5853], ["Ga", 0.1681, 0.6688, 0.5435], ["Ga", 0.3327, 0.0002, 0.5444], ["Ga", 0.1674, 0.1672, 0.5438], ["Ga", 0.3341, 0.4996, 0.5442], ["Ga", 0.5004, 0.8344, 0.5434], ["Ga", 0.5009, 0.3335, 0.5448], ["Ga", 0.6657, 0.6672, 0.5442], ["Ga", 0.8339, 0.0004, 0.5438], ["Ga", 0.6663, 0.1666, 0.545], ["Ga", 0.8299, 0.4995, 0.5443], ["Ga", 0.0003, 0.8331, 0.5442], ["Ga", 0.0002, 0.3319, 0.5432], ["N", 0.0, 0.5, 0.5306], ["N", 0.1667, 0.8333, 0.5306], ["N", 0.0, 0.0, 0.5306], ["N", 0.1667, 0.3333, 0.5306], ["N", 0.3333, 0.6667, 0.5306], ["N", 0.3333, 0.1667, 0.5306], ["N", 0.5, 0.5, 0.5306], ["N", 0.6667, 0.8333, 0.5306], ["N", 0.5, 0.0, 0.5306], ["N", 0.6667, 0.3333, 0.5306], ["N", 0.8333, 0.6667, 0.5306], ["N", 0.8333, 0.1667, 0.5306], ["Ga", 0.0, 0.5, 0.4888], ["Ga", 0.1667, 0.8333, 0.4888], ["Ga", 0.0, 0.0, 0.4888], ["Ga", 0.1667, 0.3333, 0.4888], ["Ga", 0.3333, 0.6667, 0.4888], ["Ga", 0.3333, 0.1667, 0.4888], ["Ga", 0.5, 0.5, 0.4888], ["Ga", 0.6667, 0.8333, 0.4888], ["Ga", 0.5, 0.0, 0.4888], ["Ga", 0.6667, 0.3333, 0.4888], ["Ga", 0.8333, 0.6667, 0.4888], ["Ga", 0.8333, 0.1667, 0.4888], ["N", 0.1667, 0.6667, 0.4751], ["N", 0.3333, 1.0, 0.4751], ["N", 0.1667, 0.1667, 0.4751], ["N", 0.3333, 0.5, 0.4751], ["N", 0.5, 0.8333, 0.4751], ["N", 0.5, 0.3333, 0.4751], ["N", 0.6667, 0.6667, 0.4751], ["N", 0.8333, 1.0, 0.4751], ["N", 0.6667, 0.1667, 0.4751], ["N", 0.8333, 0.5, 0.4751], ["N", 0.0, 0.8333, 0.4751], ["N", 1.0, 0.3333, 0.4751], ["Ga", 0.1667, 0.6667, 0.4332], ["Ga", 0.3333, 1.0, 0.4332], ["Ga", 0.1667, 0.1667, 0.4332], ["Ga", 0.3333, 0.5, 0.4332], ["Ga", 0.5, 0.8333, 0.4332], ["Ga", 0.5, 0.3333, 0.4332], ["Ga", 0.6667, 0.6667, 0.4332], ["Ga", 0.8333, 1.0, 0.4332], ["Ga", 0.6667, 0.1667, 0.4332], ["Ga", 0.8333, 0.5, 0.4332], ["Ga", 0.0, 0.8333, 0.4332], ["Ga", 1.0, 0.3333, 0.4332], ["N", 0.0, 0.5, 0.4196], ["N", 0.1667, 0.8333, 0.4196], ["N", 0.0, 0.0, 0.4196], ["N", 0.1667, 0.3333, 0.4196], ["N", 0.3333, 0.6667, 0.4196], ["N", 0.3333, 0.1667, 0.4196], ["N", 0.5, 0.5, 0.4196], ["N", 0.6667, 0.8333, 0.4196], ["N", 0.5, 0.0, 0.4196], ["N", 0.6667, 0.3333, 0.4196], ["N", 0.8333, 0.6667, 0.4196], ["N", 0.8333, 0.1667, 0.4196], ["Ga", 0.0, 0.5, 0.3777], ["Ga", 0.1667, 0.8333, 0.3777], ["Ga", 0.0, 0.0, 0.3777], ["Ga", 0.1667, 0.3333, 0.3777], ["Ga", 0.3333, 0.6667, 0.3777], ["Ga", 0.3333, 0.1667, 0.3777], ["Ga", 0.5, 0.5, 0.3777], ["Ga", 0.6667, 0.8333, 0.3777], ["Ga", 0.5, 0.0, 0.3777], ["Ga", 0.6667, 0.3333, 0.3777], ["Ga", 0.8333, 0.6667, 0.3777], ["Ga", 0.8333, 0.1667, 0.3777], ["N", 0.1667, 0.6667, 0.364], ["N", 0.3333, 1.0, 0.364], ["N", 0.1667, 0.1667, 0.364], ["N", 0.3333, 0.5, 0.364], ["N", 0.5, 0.8333, 0.364], ["N", 0.5, 0.3333, 0.364], ["N", 0.6667, 0.6667, 0.364], ["N", 0.8333, 1.0, 0.364], ["N", 0.6667, 0.1667, 0.364], ["N", 0.8333, 0.5, 0.364], ["N", 0.0, 0.8333, 0.364], ["N", 1.0, 0.3333, 0.364], ["H", 0.3333, 1.0, 0.3422], ["H", 0.1667, 0.1667, 0.3422], ["H", 0.3333, 0.5, 0.3422], ["H", 0.5, 0.8333, 0.3422], ["H", 0.6667, 0.6667, 0.3422], ["H", 0.6667, 0.1667, 0.3422], ["H", 0.8333, 0.5, 0.3422], ["H", 0.0, 0.8333, 0.3422], ["H", 1.0, 0.3333, 0.3422], ["Ga", 0.002, 0.4986, 0.9971], ["Ga", 0.1626, 0.8273, 0.0005], ["Ga", 0.0044, 0.9969, 0.0008], ["Ga", 0.1604, 0.324, 0.9998], ["Ga", 0.3322, 0.6664, 0.9994], ["Ga", 0.3325, 0.1655, 0.9998], ["Ga", 0.4946, 0.4993, 1.0], ["Ga", 0.6654, 0.8319, 0.9996], ["Ga", 0.5003, 0.0033, 0.0012], ["Ga", 0.6686, 0.3376, 0.0017], ["Ga", 0.827, 0.6636, 0.9996], ["Ga", 0.8365, 0.1689, 0.003], ["N", 0.1654, 0.664, 0.0134], ["N", 0.3309, 0.9975, 0.0135], ["N", 0.1673, 0.1633, 0.0146], ["N", 0.3274, 0.4963, 0.0133], ["N", 0.5009, 0.8351, 0.0129], ["N", 0.4982, 0.3335, 0.0129], ["N", 0.6622, 0.6654, 0.0139], ["N", 0.8347, 0.9981, 0.0128], ["N", 0.6674, 0.1682, 0.0147], ["N", 0.8373, 0.5026, 0.0133], ["N", 0.9956, 0.8269, 0.014], ["N", 0.0006, 0.3352, 0.0143], ["Ga", 0.1662, 0.6657, 0.0551], ["Ga", 0.3327, 0.9996, 0.0555], ["Ga", 0.167, 0.1666, 0.0558], ["Ga", 0.3324, 0.4995, 0.0551], ["Ga", 0.5, 0.8332, 0.0552], ["Ga", 0.4994, 0.3334, 0.0553], ["Ga", 0.6664, 0.6664, 0.0555], ["Ga", 0.8336, 0.9991, 0.0554], ["Ga", 0.6666, 0.1669, 0.0562], ["Ga", 0.8353, 0.5011, 0.0551], ["Ga", 0.9993, 0.8321, 0.0556], ["Ga", 0.0011, 0.3351, 0.0556], ["N", 0.0, 0.5, 0.0692], ["N", 0.1667, 0.8333, 0.0692], ["N", 0.0, 0.0, 0.0692], ["N", 0.1667, 0.3333, 0.0692], ["N", 0.3333, 0.6667, 0.0692], ["N", 0.3333, 0.1667, 0.0692], ["N", 0.5, 0.5, 0.0692], ["N", 0.6667, 0.8333, 0.0692], ["N", 0.5, 0.0, 0.0692], ["N", 0.6667, 0.3333, 0.0692], ["N", 0.8333, 0.6667, 0.0692], ["N", 0.8333, 0.1667, 0.0692], ["Ga", 0.0, 0.5, 0.111], ["Ga", 0.1667, 0.8333, 0.111], ["Ga", 0.0, 0.0, 0.111], ["Ga", 0.1667, 0.3333, 0.111], ["Ga", 0.3333, 0.6667, 0.111], ["Ga", 0.3333, 0.1667, 0.111], ["Ga", 0.5, 0.5, 0.111], ["Ga", 0.6667, 0.8333, 0.111], ["Ga", 0.5, 0.0, 0.111], ["Ga", 0.6667, 0.3333, 0.111], ["Ga", 0.8333, 0.6667, 0.111], ["Ga", 0.8333, 0.1667, 0.111], ["N", 0.1667, 0.6667, 0.1247], ["N", 0.3333, 1.0, 0.1247], ["N", 0.1667, 0.1667, 0.1247], ["N", 0.3333, 0.5, 0.1247], ["N", 0.5, 0.8333, 0.1247], ["N", 0.5, 0.3333, 0.1247], ["N", 0.6667, 0.6667, 0.1247], ["N", 0.8333, 1.0, 0.1247], ["N", 0.6667, 0.1667, 0.1247], ["N", 0.8333, 0.5, 0.1247], ["N", 0.0, 0.8333, 0.1247], ["N", 1.0, 0.3333, 0.1247], ["Ga", 0.1667, 0.6667, 0.1666], ["Ga", 0.3333, 1.0, 0.1666], ["Ga", 0.1667, 0.1667, 0.1666], ["Ga", 0.3333, 0.5, 0.1666], ["Ga", 0.5, 0.8333, 0.1666], ["Ga", 0.5, 0.3333, 0.1666], ["Ga", 0.6667, 0.6667, 0.1666], ["Ga", 0.8333, 1.0, 0.1666], ["Ga", 0.6667, 0.1667, 0.1666], ["Ga", 0.8333, 0.5, 0.1666], ["Ga", 0.0, 0.8333, 0.1666], ["Ga", 1.0, 0.3333, 0.1666], ["N", 0.0, 0.5, 0.1802], ["N", 0.1667, 0.8333, 0.1802], ["N", 0.0, 0.0, 0.1802], ["N", 0.1667, 0.3333, 0.1802], ["N", 0.3333, 0.6667, 0.1802], ["N", 0.3333, 0.1667, 0.1802], ["N", 0.5, 0.5, 0.1802], ["N", 0.6667, 0.8333, 0.1802], ["N", 0.5, 0.0, 0.1802], ["N", 0.6667, 0.3333, 0.1802], ["N", 0.8333, 0.6667, 0.1802], ["N", 0.8333, 0.1667, 0.1802], ["Ga", 0.0, 0.5, 0.2221], ["Ga", 0.1667, 0.8333, 0.2221], ["Ga", 0.0, 0.0, 0.2221], ["Ga", 0.1667, 0.3333, 0.2221], ["Ga", 0.3333, 0.6667, 0.2221], ["Ga", 0.3333, 0.1667, 0.2221], ["Ga", 0.5, 0.5, 0.2221], ["Ga", 0.6667, 0.8333, 0.2221], ["Ga", 0.5, 0.0, 0.2221], ["Ga", 0.6667, 0.3333, 0.2221], ["Ga", 0.8333, 0.6667, 0.2221], ["Ga", 0.8333, 0.1667, 0.2221], ["N", 0.1667, 0.6667, 0.2358], ["N", 0.3333, 1.0, 0.2358], ["N", 0.1667, 0.1667, 0.2358], ["N", 0.3333, 0.5, 0.2358], ["N", 0.5, 0.8333, 0.2358], ["N", 0.5, 0.3333, 0.2358], ["N", 0.6667, 0.6667, 0.2358], ["N", 0.8333, 1.0, 0.2358], ["N", 0.6667, 0.1667, 0.2358], ["N", 0.8333, 0.5, 0.2358], ["N", 0.0, 0.8333, 0.2358], ["N", 1.0, 0.3333, 0.2358], ["H", 0.3333, 1.0, 0.2576], ["H", 0.1667, 0.1667, 0.2576], ["H", 0.3333, 0.5, 0.2576], ["H", 0.5, 0.8333, 0.2576], ["H", 0.6667, 0.6667, 0.2576], ["H", 0.6667, 0.1667, 0.2576], ["H", 0.8333, 0.5, 0.2576], ["H", 0.0, 0.8333, 0.2576], ["H", 1.0, 0.3333, 0.2576], ["O", 0.9933, 0.7193, 0.8845], ["Ta", 0.7094, 0.5379, 0.8368], ["O", 0.1614, 0.8149, 0.6414], ["O", 0.3064, 0.2326, 0.6938], ["Ta", 0.8694, 0.0334, 0.7223], ["O", 0.6224, 0.4863, 0.9146], ["O", 0.0835, 0.9977, 0.9068], ["O", 0.3441, 0.6803, 0.6373], ["O", 0.1123, 0.4162, 0.7238], ["O", 0.3613, 0.3929, 0.7627], ["O", 0.1984, 0.7318, 0.8404], ["Ta", 0.266, 0.571, 0.7104], ["O", 0.595, 0.4549, 0.8045], ["O", 0.0262, 0.4808, 0.832], ["O", 0.8612, 0.1921, 0.6376], ["Ta", 0.5332, 0.4107, 0.7659], ["O", 0.4982, 0.2267, 0.771], ["O", 0.8059, 0.7767, 0.9124], ["O", 0.4539, 0.9773, 0.6386], ["Pr", 0.2053, 0.8067, 0.7465], ["O", 0.1739, 0.9291, 0.7034], ["O", 0.89, 0.8377, 0.7273], ["O", 0.8841, 0.9859, 0.8023], ["Pr", 0.8755, 0.0131, 0.9317], ["O", 0.1942, 0.6724, 0.6899], ["O", 0.1038, 0.5798, 0.7783], ["Pr", 0.9067, 0.3681, 0.7477], ["Pr", 0.1075, 0.0353, 0.7965], ["O", 0.5172, 0.6751, 0.9088], ["O", 0.8728, 0.6102, 0.8121], ["Ta", 0.1738, 0.1806, 0.6578], ["O", 0.0746, 0.9616, 0.8491], ["Pr", 0.6797, 0.1629, 0.8704], ["Ta", 0.5309, 0.0899, 0.7906], ["O", 0.7335, 0.6232, 0.6914], ["Pr", 0.2902, 0.9471, 0.8657], ["O", 0.6698, 0.8248, 0.9585], ["O", 0.8481, 0.1848, 0.7108], ["O", 0.4552, 0.6604, 0.8086], ["Ta", 0.0594, 0.6495, 0.8108], ["O", 0.0222, 0.983, 0.9616], ["Ta", 0.8347, 0.1239, 0.802], ["O", 0.5218, 0.0375, 0.9613], ["Ta", 0.6328, 0.6545, 0.9371], ["O", 0.4665, 0.8504, 0.6858], ["O", 0.8322, 0.1721, 0.9625], ["Ta", 0.1874, 0.0895, 0.7206], ["O", 0.1819, 0.2419, 0.8212], ["O", 0.7321, 0.4136, 0.8571], ["O", 0.6601, 0.8889, 0.6353], ["Pr", 0.5868, 0.7134, 0.6665], ["O", 0.5134, 0.5037, 0.6393], ["O", 0.3296, 0.1878, 0.6395], ["O", 0.8803, 0.0004, 0.88], ["Ta", 0.4806, 0.3703, 0.8888], ["Pr", 0.9684, 0.8201, 0.6709], ["Pr", 0.23, 0.4459, 0.7991], ["O", 0.5255, 0.4886, 0.8567], ["O", 0.3026, 0.3298, 0.8979], ["Pr", 0.6917, 0.083, 0.666], ["O", 0.3346, 0.6756, 0.9604], ["O", 0.1331, 0.2908, 0.9616], ["O", 0.3448, 0.6797, 0.7426], ["Ta", 0.1883, 0.9899, 0.9402], ["O", 0.6536, 0.629, 0.7594], ["O", 0.6278, 0.9885, 0.807], ["Pr", 0.4385, 0.8475, 0.9263], ["O", 0.652, 0.3053, 0.6426], ["Ta", 0.7841, 0.6424, 0.7304], ["O", 0.7586, 0.9957, 0.7541], ["Pr", 0.5575, 0.7934, 0.7712], ["O", 0.2804, 0.5193, 0.8518], ["O", 0.6322, 0.4248, 0.7305], ["O", 0.6724, 0.0471, 0.9154], ["O", 0.0535, 0.3865, 0.8892], ["Pr", 0.8795, 0.5483, 0.928], ["O", 0.1266, 0.8266, 0.7917], ["O", 0.0531, 0.109, 0.7431], ["O", 0.6863, 0.3399, 0.9624], ["Pr", 0.5219, 0.7307, 0.856], ["O", 0.7552, 0.9193, 0.6924], ["Pr", 0.0869, 0.1993, 0.8658], ["O", 0.0416, 0.0728, 0.6896], ["O", 0.4872, 0.5226, 0.9606], ["O", 0.0113, 0.4997, 0.9576], ["O", 0.7862, 0.6441, 0.9605], ["O", 0.4376, 0.0778, 0.8238], ["Ta", 0.145, 0.5493, 0.8667], ["O", 0.3925, 0.5336, 0.693], ["O", 0.8213, 0.7047, 0.6374], ["O", 0.4922, 0.9169, 0.8702], ["Ta", 0.3255, 0.8089, 0.6591], ["O", 0.2474, 0.0445, 0.7536], ["O", 0.1657, 0.3216, 0.6393], ["Ta", 0.6911, 0.188, 0.9442], ["O", 0.9293, 0.6046, 0.736], ["O", 0.9889, 0.2718, 0.7815], ["Pr", 0.2186, 0.4695, 0.9344], ["O", 0.2404, 0.6737, 0.8966], ["O", 0.7556, 0.3071, 0.9113], ["Pr", 0.5469, 0.3787, 0.6726], ["O", 0.868, 0.1862, 0.8393], ["O", 0.7312, 0.2226, 0.7833], ["O", 0.0466, 0.019, 0.6368], ["O", 0.1534, 0.8292, 0.9605], ["O", 0.7691, 0.7252, 0.852], ["O", 0.3114, 0.9663, 0.9146], ["Ta", 0.9297, 0.8465, 0.8777], ["O", 0.4353, 0.9371, 0.7664], ["O", 0.3171, 0.1468, 0.96], ["O", 0.471, 0.204, 0.8793]]}, "structure_after_r2scan": {"lattice_angstrom": [[9.567, 5.524, 0.0], [-9.567, 5.524, 0.0], [0.0, 0.0, 46.777]], "sites_fractional": [["Ga", 0.9988, 0.5008, 0.5937], ["Ga", 0.1661, 0.8339, 0.6022], ["Ga", 0.0049, 0.0013, 0.5985], ["Ga", 0.1687, 0.3355, 0.6], ["Ga", 0.3379, 0.6669, 0.5976], ["Ga", 0.3376, 0.1704, 0.5995], ["Ga", 0.5047, 0.5004, 0.6002], ["Ga", 0.6702, 0.8439, 0.5981], ["Ga", 0.4974, 0.9976, 0.6006], ["Ga", 0.666, 0.326, 0.6048], ["Ga", 0.8288, 0.6752, 0.6008], ["Ga", 0.8388, 0.1671, 0.6007], ["N", 0.1681, 0.6684, 0.5866], ["N", 0.3308, 0.9997, 0.587], ["N", 0.1709, 0.1712, 0.5856], ["N", 0.3354, 0.4991, 0.5864], ["N", 0.4975, 0.8353, 0.5846], ["N", 0.5063, 0.3338, 0.5867], ["N", 0.6635, 0.6713, 0.5852], ["N", 0.842, 0.0047, 0.5851], ["N", 0.6673, 0.1639, 0.5874], ["N", 0.8298, 0.5013, 0.5887], ["N", 0.0035, 0.8332, 0.5862], ["N", 0.0045, 0.3373, 0.5856], ["Ga", 0.1682, 0.6688, 0.5439], ["Ga", 0.333, 1.0, 0.545], ["Ga", 0.1675, 0.1673, 0.5442], ["Ga", 0.334, 0.4993, 0.5445], ["Ga", 0.5003, 0.8345, 0.5437], ["Ga", 0.5013, 0.3334, 0.545], ["Ga", 0.6658, 0.6673, 0.5443], ["Ga", 0.8346, 0.0007, 0.544], ["Ga", 0.6663, 0.1663, 0.5455], ["Ga", 0.8299, 0.4997, 0.5449], ["Ga", 0.0007, 0.8333, 0.5446], ["Ga", 0.0006, 0.332, 0.5437], ["N", 0.0, 0.5, 0.5306], ["N", 0.1667, 0.8333, 0.5306], ["N", 0.0, 0.0, 0.5306], ["N", 0.1667, 0.3333, 0.5306], ["N", 0.3333, 0.6667, 0.5306], ["N", 0.3333, 0.1667, 0.5306], ["N", 0.5, 0.5, 0.5306], ["N", 0.6667, 0.8333, 0.5306], ["N", 0.5, 0.0, 0.5306], ["N", 0.6667, 0.3333, 0.5306], ["N", 0.8333, 0.6667, 0.5306], ["N", 0.8333, 0.1667, 0.5306], ["Ga", 0.0, 0.5, 0.4888], ["Ga", 0.1667, 0.8333, 0.4888], ["Ga", 0.0, 0.0, 0.4888], ["Ga", 0.1667, 0.3333, 0.4888], ["Ga", 0.3333, 0.6667, 0.4888], ["Ga", 0.3333, 0.1667, 0.4888], ["Ga", 0.5, 0.5, 0.4888], ["Ga", 0.6667, 0.8333, 0.4888], ["Ga", 0.5, 0.0, 0.4888], ["Ga", 0.6667, 0.3333, 0.4888], ["Ga", 0.8333, 0.6667, 0.4888], ["Ga", 0.8333, 0.1667, 0.4888], ["N", 0.1667, 0.6667, 0.4751], ["N", 0.3333, 1.0, 0.4751], ["N", 0.1667, 0.1667, 0.4751], ["N", 0.3333, 0.5, 0.4751], ["N", 0.5, 0.8333, 0.4751], ["N", 0.5, 0.3333, 0.4751], ["N", 0.6667, 0.6667, 0.4751], ["N", 0.8333, 1.0, 0.4751], ["N", 0.6667, 0.1667, 0.4751], ["N", 0.8333, 0.5, 0.4751], ["N", 0.0, 0.8333, 0.4751], ["N", 1.0, 0.3333, 0.4751], ["Ga", 0.1667, 0.6667, 0.4332], ["Ga", 0.3333, 1.0, 0.4332], ["Ga", 0.1667, 0.1667, 0.4332], ["Ga", 0.3333, 0.5, 0.4332], ["Ga", 0.5, 0.8333, 0.4332], ["Ga", 0.5, 0.3333, 0.4332], ["Ga", 0.6667, 0.6667, 0.4332], ["Ga", 0.8333, 1.0, 0.4332], ["Ga", 0.6667, 0.1667, 0.4332], ["Ga", 0.8333, 0.5, 0.4332], ["Ga", 0.0, 0.8333, 0.4332], ["Ga", 1.0, 0.3333, 0.4332], ["N", 0.0, 0.5, 0.4196], ["N", 0.1667, 0.8333, 0.4196], ["N", 0.0, 0.0, 0.4196], ["N", 0.1667, 0.3333, 0.4196], ["N", 0.3333, 0.6667, 0.4196], ["N", 0.3333, 0.1667, 0.4196], ["N", 0.5, 0.5, 0.4196], ["N", 0.6667, 0.8333, 0.4196], ["N", 0.5, 0.0, 0.4196], ["N", 0.6667, 0.3333, 0.4196], ["N", 0.8333, 0.6667, 0.4196], ["N", 0.8333, 0.1667, 0.4196], ["Ga", 0.0, 0.5, 0.3777], ["Ga", 0.1667, 0.8333, 0.3777], ["Ga", 0.0, 0.0, 0.3777], ["Ga", 0.1667, 0.3333, 0.3777], ["Ga", 0.3333, 0.6667, 0.3777], ["Ga", 0.3333, 0.1667, 0.3777], ["Ga", 0.5, 0.5, 0.3777], ["Ga", 0.6667, 0.8333, 0.3777], ["Ga", 0.5, 0.0, 0.3777], ["Ga", 0.6667, 0.3333, 0.3777], ["Ga", 0.8333, 0.6667, 0.3777], ["Ga", 0.8333, 0.1667, 0.3777], ["N", 0.1667, 0.6667, 0.364], ["N", 0.3333, 1.0, 0.364], ["N", 0.1667, 0.1667, 0.364], ["N", 0.3333, 0.5, 0.364], ["N", 0.5, 0.8333, 0.364], ["N", 0.5, 0.3333, 0.364], ["N", 0.6667, 0.6667, 0.364], ["N", 0.8333, 1.0, 0.364], ["N", 0.6667, 0.1667, 0.364], ["N", 0.8333, 0.5, 0.364], ["N", 0.0, 0.8333, 0.364], ["N", 1.0, 0.3333, 0.364], ["H", 0.3333, 1.0, 0.3422], ["H", 0.1667, 0.1667, 0.3422], ["H", 0.3333, 0.5, 0.3422], ["H", 0.5, 0.8333, 0.3422], ["H", 0.6667, 0.6667, 0.3422], ["H", 0.6667, 0.1667, 0.3422], ["H", 0.8333, 0.5, 0.3422], ["H", 0.0, 0.8333, 0.3422], ["H", 1.0, 0.3333, 0.3422], ["Ga", 0.0024, 0.4985, 0.9973], ["Ga", 0.1627, 0.8275, 0.0004], ["Ga", 0.004, 0.9969, 0.0006], ["Ga", 0.1613, 0.3257, 0.9993], ["Ga", 0.3323, 0.6661, 0.999], ["Ga", 0.3314, 0.1644, 0.9995], ["Ga", 0.494, 0.4987, 0.9999], ["Ga", 0.6655, 0.831, 0.9996], ["Ga", 0.5001, 0.0022, 0.0007], ["Ga", 0.6688, 0.3363, 0.0013], ["Ga", 0.8271, 0.6627, 0.9994], ["Ga", 0.8368, 0.168, 0.0029], ["N", 0.1663, 0.6647, 0.0135], ["N", 0.3315, 0.9976, 0.0134], ["N", 0.1672, 0.1635, 0.0144], ["N", 0.3282, 0.4971, 0.0135], ["N", 0.5013, 0.8349, 0.0129], ["N", 0.4981, 0.3326, 0.0127], ["N", 0.6623, 0.6646, 0.0139], ["N", 0.8344, 0.9972, 0.013], ["N", 0.6673, 0.1671, 0.0145], ["N", 0.8363, 0.5016, 0.0134], ["N", 0.9955, 0.8268, 0.0139], ["N", 0.0002, 0.3343, 0.0143], ["Ga", 0.1663, 0.6659, 0.0549], ["Ga", 0.3328, 0.9997, 0.0553], ["Ga", 0.167, 0.1668, 0.0555], ["Ga", 0.3322, 0.4996, 0.055], ["Ga", 0.4999, 0.8331, 0.055], ["Ga", 0.4993, 0.3333, 0.0551], ["Ga", 0.6663, 0.6663, 0.0554], ["Ga", 0.8335, 0.999, 0.0553], ["Ga", 0.6665, 0.1667, 0.0559], ["Ga", 0.8351, 0.501, 0.055], ["Ga", 0.9992, 0.832, 0.0554], ["Ga", 0.0011, 0.3349, 0.0555], ["N", 0.0, 0.5, 0.0692], ["N", 0.1667, 0.8333, 0.0692], ["N", 0.0, 0.0, 0.0692], ["N", 0.1667, 0.3333, 0.0692], ["N", 0.3333, 0.6667, 0.0692], ["N", 0.3333, 0.1667, 0.0692], ["N", 0.5, 0.5, 0.0692], ["N", 0.6667, 0.8333, 0.0692], ["N", 0.5, 0.0, 0.0692], ["N", 0.6667, 0.3333, 0.0692], ["N", 0.8333, 0.6667, 0.0692], ["N", 0.8333, 0.1667, 0.0692], ["Ga", 0.0, 0.5, 0.111], ["Ga", 0.1667, 0.8333, 0.111], ["Ga", 0.0, 0.0, 0.111], ["Ga", 0.1667, 0.3333, 0.111], ["Ga", 0.3333, 0.6667, 0.111], ["Ga", 0.3333, 0.1667, 0.111], ["Ga", 0.5, 0.5, 0.111], ["Ga", 0.6667, 0.8333, 0.111], ["Ga", 0.5, 0.0, 0.111], ["Ga", 0.6667, 0.3333, 0.111], ["Ga", 0.8333, 0.6667, 0.111], ["Ga", 0.8333, 0.1667, 0.111], ["N", 0.1667, 0.6667, 0.1247], ["N", 0.3333, 1.0, 0.1247], ["N", 0.1667, 0.1667, 0.1247], ["N", 0.3333, 0.5, 0.1247], ["N", 0.5, 0.8333, 0.1247], ["N", 0.5, 0.3333, 0.1247], ["N", 0.6667, 0.6667, 0.1247], ["N", 0.8333, 1.0, 0.1247], ["N", 0.6667, 0.1667, 0.1247], ["N", 0.8333, 0.5, 0.1247], ["N", 0.0, 0.8333, 0.1247], ["N", 1.0, 0.3333, 0.1247], ["Ga", 0.1667, 0.6667, 0.1666], ["Ga", 0.3333, 1.0, 0.1666], ["Ga", 0.1667, 0.1667, 0.1666], ["Ga", 0.3333, 0.5, 0.1666], ["Ga", 0.5, 0.8333, 0.1666], ["Ga", 0.5, 0.3333, 0.1666], ["Ga", 0.6667, 0.6667, 0.1666], ["Ga", 0.8333, 1.0, 0.1666], ["Ga", 0.6667, 0.1667, 0.1666], ["Ga", 0.8333, 0.5, 0.1666], ["Ga", 0.0, 0.8333, 0.1666], ["Ga", 1.0, 0.3333, 0.1666], ["N", 0.0, 0.5, 0.1802], ["N", 0.1667, 0.8333, 0.1802], ["N", 0.0, 0.0, 0.1802], ["N", 0.1667, 0.3333, 0.1802], ["N", 0.3333, 0.6667, 0.1802], ["N", 0.3333, 0.1667, 0.1802], ["N", 0.5, 0.5, 0.1802], ["N", 0.6667, 0.8333, 0.1802], ["N", 0.5, 0.0, 0.1802], ["N", 0.6667, 0.3333, 0.1802], ["N", 0.8333, 0.6667, 0.1802], ["N", 0.8333, 0.1667, 0.1802], ["Ga", 0.0, 0.5, 0.2221], ["Ga", 0.1667, 0.8333, 0.2221], ["Ga", 0.0, 0.0, 0.2221], ["Ga", 0.1667, 0.3333, 0.2221], ["Ga", 0.3333, 0.6667, 0.2221], ["Ga", 0.3333, 0.1667, 0.2221], ["Ga", 0.5, 0.5, 0.2221], ["Ga", 0.6667, 0.8333, 0.2221], ["Ga", 0.5, 0.0, 0.2221], ["Ga", 0.6667, 0.3333, 0.2221], ["Ga", 0.8333, 0.6667, 0.2221], ["Ga", 0.8333, 0.1667, 0.2221], ["N", 0.1667, 0.6667, 0.2358], ["N", 0.3333, 1.0, 0.2358], ["N", 0.1667, 0.1667, 0.2358], ["N", 0.3333, 0.5, 0.2358], ["N", 0.5, 0.8333, 0.2358], ["N", 0.5, 0.3333, 0.2358], ["N", 0.6667, 0.6667, 0.2358], ["N", 0.8333, 1.0, 0.2358], ["N", 0.6667, 0.1667, 0.2358], ["N", 0.8333, 0.5, 0.2358], ["N", 0.0, 0.8333, 0.2358], ["N", 1.0, 0.3333, 0.2358], ["H", 0.3333, 1.0, 0.2576], ["H", 0.1667, 0.1667, 0.2576], ["H", 0.3333, 0.5, 0.2576], ["H", 0.5, 0.8333, 0.2576], ["H", 0.6667, 0.6667, 0.2576], ["H", 0.6667, 0.1667, 0.2576], ["H", 0.8333, 0.5, 0.2576], ["H", 0.0, 0.8333, 0.2576], ["H", 1.0, 0.3333, 0.2576], ["O", 0.9838, 0.7161, 0.8897], ["Ta", 0.7175, 0.5317, 0.8361], ["O", 0.1639, 0.8099, 0.6425], ["O", 0.3173, 0.2277, 0.694], ["Ta", 0.8836, 0.023, 0.7214], ["O", 0.6226, 0.4806, 0.9152], ["O", 0.0749, 0.0036, 0.9069], ["O", 0.3466, 0.6776, 0.6377], ["O", 0.1415, 0.4139, 0.7221], ["O", 0.3625, 0.3742, 0.7656], ["O", 0.1853, 0.7252, 0.844], ["Ta", 0.293, 0.5739, 0.7102], ["O", 0.6062, 0.4538, 0.8035], ["O", 0.0629, 0.4787, 0.8293], ["O", 0.8731, 0.192, 0.638], ["Ta", 0.5393, 0.4039, 0.7652], ["O", 0.5255, 0.228, 0.7712], ["O", 0.7933, 0.7736, 0.9113], ["O", 0.4589, 0.9777, 0.6401], ["Pr", 0.2276, 0.8053, 0.7474], ["O", 0.1849, 0.9185, 0.7049], ["O", 0.899, 0.8211, 0.7248], ["O", 0.907, 0.9873, 0.8041], ["Pr", 0.8677, 0.003, 0.9305], ["O", 0.2118, 0.6747, 0.6921], ["O", 0.1226, 0.5825, 0.7768], ["Pr", 0.9406, 0.3677, 0.7477], ["Pr", 0.129, 0.0424, 0.7963], ["O", 0.5066, 0.6648, 0.9098], ["O", 0.8867, 0.5995, 0.8127], ["Ta", 0.1831, 0.181, 0.6583], ["O", 0.0856, 0.956, 0.8501], ["Pr", 0.6851, 0.1566, 0.8698], ["Ta", 0.5572, 0.0899, 0.7901], ["O", 0.7466, 0.6135, 0.6887], ["Pr", 0.3077, 0.953, 0.8636], ["O", 0.672, 0.8211, 0.9588], ["O", 0.8608, 0.1761, 0.712], ["O", 0.4756, 0.6587, 0.8104], ["Ta", 0.0729, 0.6463, 0.8102], ["O", 0.02, 0.983, 0.9616], ["Ta", 0.8572, 0.1241, 0.8027], ["O", 0.5214, 0.0316, 0.9608], ["Ta", 0.6335, 0.6519, 0.9369], ["O", 0.4797, 0.8454, 0.6856], ["O", 0.8303, 0.1628, 0.9624], ["Ta", 0.2041, 0.0824, 0.7213], ["O", 0.2044, 0.2399, 0.8242], ["O", 0.7384, 0.4066, 0.8568], ["O", 0.6603, 0.8945, 0.6345], ["Pr", 0.6053, 0.7141, 0.6645], ["O", 0.5206, 0.5034, 0.6388], ["O", 0.3367, 0.1874, 0.6396], ["O", 0.8724, 0.9901, 0.8785], ["Ta", 0.4892, 0.3643, 0.8883], ["Pr", 0.9745, 0.824, 0.672], ["Pr", 0.2518, 0.4471, 0.8034], ["O", 0.5379, 0.4867, 0.8568], ["O", 0.3108, 0.3224, 0.8977], ["Pr", 0.6997, 0.0763, 0.6665], ["O", 0.3387, 0.676, 0.9603], ["O", 0.1409, 0.2988, 0.9613], ["O", 0.3642, 0.6766, 0.7434], ["Ta", 0.1838, 0.9883, 0.9397], ["O", 0.6606, 0.6205, 0.7581], ["O", 0.6505, 0.9849, 0.8065], ["Pr", 0.4321, 0.8453, 0.9251], ["O", 0.6582, 0.3006, 0.6437], ["Ta", 0.7868, 0.6255, 0.7285], ["O", 0.7752, 0.9759, 0.7535], ["Pr", 0.5714, 0.7882, 0.7719], ["O", 0.3096, 0.5369, 0.8549], ["O", 0.6199, 0.4153, 0.7272], ["O", 0.6702, 0.0396, 0.9149], ["O", 0.07, 0.3791, 0.8883], ["Pr", 0.8784, 0.5411, 0.9282], ["O", 0.1467, 0.8282, 0.793], ["O", 0.0621, 0.0871, 0.7442], ["O", 0.6867, 0.3321, 0.9623], ["Pr", 0.5484, 0.7329, 0.8572], ["O", 0.7747, 0.9151, 0.69], ["Pr", 0.0911, 0.189, 0.8672], ["O", 0.0567, 0.0675, 0.6906], ["O", 0.485, 0.5187, 0.9605], ["O", 0.0101, 0.5005, 0.9585], ["O", 0.7855, 0.6404, 0.9604], ["O", 0.4796, 0.0861, 0.8251], ["Ta", 0.1593, 0.5481, 0.8673], ["O", 0.425, 0.5396, 0.6938], ["O", 0.8187, 0.7267, 0.6368], ["O", 0.4937, 0.9067, 0.8709], ["Ta", 0.3325, 0.8067, 0.6602], ["O", 0.2724, 0.0472, 0.7543], ["O", 0.1756, 0.3242, 0.6403], ["Ta", 0.6925, 0.1821, 0.9435], ["O", 0.9213, 0.5766, 0.7368], ["O", 0.0166, 0.2699, 0.7827], ["Pr", 0.2457, 0.4747, 0.9325], ["O", 0.2315, 0.6614, 0.8996], ["O", 0.7635, 0.3027, 0.9109], ["Pr", 0.5505, 0.3782, 0.6736], ["O", 0.8809, 0.1875, 0.8398], ["O", 0.7566, 0.2158, 0.781], ["O", 0.054, 0.02, 0.6374], ["O", 0.1529, 0.8315, 0.9607], ["O", 0.7793, 0.7208, 0.8508], ["O", 0.3003, 0.9597, 0.9129], ["Ta", 0.9345, 0.8456, 0.8772], ["O", 0.4534, 0.9331, 0.767], ["O", 0.315, 0.1412, 0.9598], ["O", 0.4821, 0.1973, 0.8799]]}, "definitions": "The barrier for holes is the channel's valence edge less the insulator's, and that for electrons is the insulator's conduction edge less the channel's. By our own rule, the glass's valence edge passes over one filled level for every 20 anions, which in oxides usually puts it 0.2 to 0.7 eV under the highest, and with nitrogen can put it further. Its conduction edge passes over up to as many empty levels that are spread over fewer than ten atoms.", "run_times": ["r²SCAN and HSE06 on the channel's crystal in our DFT code (4 atoms): 11 s on 16 vCPUs (Intel Xeon).", "melt, quench and vibrations of the glass with PET-MAD, 6 runs (96 atoms): 1,605 to 1,787 s each on 4 vCPUs (AMD EPYC).", "r²SCAN relaxation of the glass in our DFT code, 6 runs (96 atoms): 270 to 1,523 s each on 16 vCPUs (Intel Xeon).", "levels of the glass in our DFT code, once with HSE06 and twice with dielectric-dependent PBE0, 6 runs (96 atoms): 278 to 512 s each on 16 vCPUs (Intel Xeon).", "melt and quench of the insulator on the channel with PET-MAD, 10 runs (279 atoms): 1,014 to 1,425 s each on 16 vCPUs (AMD EPYC).", "r²SCAN relaxation of the stack in our DFT code, 10 runs (369 atoms): 547 to 2,892 s each on 16 vCPUs (Intel Xeon)."]}